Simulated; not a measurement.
{"series": "Core levels after adsorption of the β-diketones on bare Mo(110)", "what_changes": "the end groups", "about": "These values are gathered from the members' own records, and the series may have further members that aren't given here. A pair of members is compared in the methods that have both. The methods disagree on it if two put it in opposite orders, each by more than any stated margin, and it's otherwise too close to tell if one is within that margin. Signs are counted likewise. A percentage is null where the mean size is within the margin. Agreement between methods doesn't show that they're right.", "quantities": [{"quantity": "O 1s binding energy from the Fermi level, in eV", "methods_and_checks": ["Plane-wave PAW DFT in VASP 6.6.1, as the difference of total energies with and without a core hole, corrected on a surface for the hole's periodic images. Each functional takes the same structure, which r²SCAN+rVV10 in our DFT code relaxed, mostly from a learned potential's proposal. Each element's binding energies are tied to one measured line, so the functionals' agreement on their size shows little, and it's their changes between members that test them. The runs have a frozen core, and on our test molecules r²SCAN's 2p shifts of Al, Si, P and S were on average 6 to 7% larger than all-electron PySCF's, by up to 0.6 eV, and some metals' were off by as large a share or more. A small shift whose initial- and final-state parts nearly cancel can be off by a larger one. A member with unlike atoms of an element gives the sort that its note names. Unless the quantity names an element, that atom can be of another element from one member to the next, as the one that binds comes first. Outside metals each face has its own zero, its vacuum level, so a change of binding energy between faces includes that of their potentials, and spectra wouldn't show it as it stands. Members can differ in their site and coverage, and their own records have the known errors."], "members": [{"member": "Hacac", "note": "1s of O in Hacac, bonded to C, and to Mo of the surface; its sort is unchecked against measurements", "r²SCAN": 531.17, "RPBE": 531.17, "PBEsol": 531.34}, {"member": "Hhfac", "note": "1s of O in Hhfac, bonded to C, and to 2 Mo of the surface; its sort is unchecked against measurements", "r²SCAN": 531.39, "RPBE": 531.4, "PBEsol": 531.59}, {"member": "Hthd", "note": "1s of O in Hthd, bonded to C, and to 3 Mo of the surface; its sort is unchecked against measurements", "r²SCAN": 531.53, "RPBE": 531.54, "PBEsol": 531.76}], "agreement": {"margin": 0.1, "all methods": {"on_each_member's_sign": {"agree": 3, "disagree": 0}, "on_each_pair's_order": {"agree": 3, "disagree": 0}}, "RPBE against r²SCAN": {"on_each_member's_sign": {"agree": 3, "disagree": 0}, "on_each_pair's_order": {"agree": 3, "disagree": 0}, "mean_difference": 0.00667, "mean_absolute_difference_as_percent_of_the_mean_size": 0.0, "mean_absolute_difference_in_changes_between_members_as_percent_of_their_mean_size": 2.8}, "PBEsol against r²SCAN": {"on_each_member's_sign": {"agree": 3, "disagree": 0}, "on_each_pair's_order": {"agree": 3, "disagree": 0}, "mean_difference": 0.2, "mean_absolute_difference_as_percent_of_the_mean_size": 0.0, "mean_absolute_difference_in_changes_between_members_as_percent_of_their_mean_size": 16.7}}}, {"quantity": "shift of the named atom's line from the free molecule's, in eV", "methods_and_checks": ["Plane-wave PAW DFT in VASP 6.6.1, as the difference of total energies with and without a core hole, corrected on a surface for the hole's periodic images. Each functional takes the same structure, which r²SCAN+rVV10 in our DFT code relaxed, mostly from a learned potential's proposal. Each element's binding energies are tied to one measured line, so the functionals' agreement on their size shows little, and it's their changes between members that test them. The runs have a frozen core, and on our test molecules r²SCAN's 2p shifts of Al, Si, P and S were on average 6 to 7% larger than all-electron PySCF's, by up to 0.6 eV, and some metals' were off by as large a share or more. A small shift whose initial- and final-state parts nearly cancel can be off by a larger one. A member with unlike atoms of an element gives the sort that its note names. Unless the quantity names an element, that atom can be of another element from one member to the next, as the one that binds comes first. Outside metals each face has its own zero, its vacuum level, so a change of binding energy between faces includes that of their potentials, and spectra wouldn't show it as it stands. Members can differ in their site and coverage, and their own records have the known errors."], "members": [{"member": "Hacac", "note": "1s of O in Hacac, bonded to C, and to Mo of the surface; counted from free Hacac's O bonded to C; its sort is unchecked against measurements", "RPBE": -1.51, "PBEsol": -1.25}, {"member": "Hhfac", "note": "1s of O in Hhfac, bonded to C, and to 2 Mo of the surface; counted from free Hhfac's O bonded to C; its sort is unchecked against measurements", "RPBE": -2.86, "PBEsol": -2.61}, {"member": "Hthd", "note": "1s of O in Hthd, bonded to C, and to 3 Mo of the surface; counted from free Hthd's O bonded to C; its sort is unchecked against measurements", "RPBE": -0.86, "PBEsol": -0.58}]}, {"quantity": "C 1s binding energy from the Fermi level, in eV", "methods_and_checks": ["Plane-wave PAW DFT in VASP 6.6.1, as the difference of total energies with and without a core hole, corrected on a surface for the hole's periodic images. Each functional takes the same structure, which r²SCAN+rVV10 in our DFT code relaxed, mostly from a learned potential's proposal. Each element's binding energies are tied to one measured line, so the functionals' agreement on their size shows little, and it's their changes between members that test them. The runs have a frozen core, and on our test molecules r²SCAN's 2p shifts of Al, Si, P and S were on average 6 to 7% larger than all-electron PySCF's, by up to 0.6 eV, and some metals' were off by as large a share or more. A small shift whose initial- and final-state parts nearly cancel can be off by a larger one. A member with unlike atoms of an element gives the sort that its note names. Unless the quantity names an element, that atom can be of another element from one member to the next, as the one that binds comes first. Outside metals each face has its own zero, its vacuum level, so a change of binding energy between faces includes that of their potentials, and spectra wouldn't show it as it stands. Members can differ in their site and coverage, and their own records have the known errors."], "members": [{"member": "Hacac", "note": "1s of C in Hacac, bonded to O and 2 C, and to 2 Mo of the surface; its sort is unchecked against measurements", "r²SCAN": 286.13, "RPBE": 286.11, "PBEsol": 286.28}, {"member": "Hhfac", "note": "1s of C in Hhfac, bonded to O and 2 C, and to Mo of the surface; the mean of 1 at 285.44 and 1 at 286.04 in r²SCAN; its sort is unchecked against measurements", "r²SCAN": 285.74, "RPBE": 285.71, "PBEsol": 285.85}, {"member": "Hthd", "note": "1s of C in Hthd, bonded to O and 2 C, and to Mo of the surface; its sort is unchecked against measurements", "r²SCAN": 285.15, "RPBE": 285.16, "PBEsol": 285.31}], "agreement": {"margin": 0.1, "all methods": {"on_each_member's_sign": {"agree": 3, "disagree": 0}, "on_each_pair's_order": {"agree": 3, "disagree": 0}}, "RPBE against r²SCAN": {"on_each_member's_sign": {"agree": 3, "disagree": 0}, "on_each_pair's_order": {"agree": 3, "disagree": 0}, "mean_difference": -0.0133, "mean_absolute_difference_as_percent_of_the_mean_size": 0.0, "mean_absolute_difference_in_changes_between_members_as_percent_of_their_mean_size": 4.1}, "PBEsol against r²SCAN": {"on_each_member's_sign": {"agree": 3, "disagree": 0}, "on_each_pair's_order": {"agree": 3, "disagree": 0}, "mean_difference": 0.14, "mean_absolute_difference_as_percent_of_the_mean_size": 0.0, "mean_absolute_difference_in_changes_between_members_as_percent_of_their_mean_size": 5.1}}}, {"quantity": "shift from the substrate's own line, of a surface atom that the species has changed, in eV", "methods_and_checks": ["Plane-wave PAW DFT in VASP 6.6.1, as the difference of total energies with and without a core hole, corrected on a surface for the hole's periodic images. Each functional takes the same structure, which r²SCAN+rVV10 in our DFT code relaxed, mostly from a learned potential's proposal. Each element's binding energies are tied to one measured line, so the functionals' agreement on their size shows little, and it's their changes between members that test them. The runs have a frozen core, and on our test molecules r²SCAN's 2p shifts of Al, Si, P and S were on average 6 to 7% larger than all-electron PySCF's, by up to 0.6 eV, and some metals' were off by as large a share or more. A small shift whose initial- and final-state parts nearly cancel can be off by a larger one. A member with unlike atoms of an element gives the sort that its note names. Unless the quantity names an element, that atom can be of another element from one member to the next, as the one that binds comes first. Outside metals each face has its own zero, its vacuum level, so a change of binding energy between faces includes that of their potentials, and spectra wouldn't show it as it stands. Members can differ in their site and coverage, and their own records have the known errors."], "members": [{"member": "Hacac", "note": "3d5/2 of surface Mo bonded to 10 Mo, and to O of the species; its sort is unchecked against measurements", "r²SCAN": 0.01, "RPBE": -0.02, "PBEsol": -0.01}, {"member": "Hhfac", "note": "3d5/2 of surface Mo bonded to 10 Mo, and to O of the species; its sort is unchecked against measurements", "r²SCAN": -0.15, "RPBE": -0.18, "PBEsol": -0.17}, {"member": "Hthd", "note": "3d5/2 of surface Mo bonded to 10 Mo, and to O of the species; its sort is unchecked against measurements", "r²SCAN": -0.12, "RPBE": -0.13, "PBEsol": -0.12}], "agreement": {"margin": 0.1, "all methods": {"on_each_member's_sign": {"agree": 2, "disagree": 0, "too_close_to_tell": 1}, "on_each_pair's_order": {"agree": 2, "disagree": 0, "too_close_to_tell": 1}}, "RPBE against r²SCAN": {"on_each_member's_sign": {"agree": 2, "disagree": 0, "too_close_to_tell": 1}, "on_each_pair's_order": {"agree": 2, "disagree": 0, "too_close_to_tell": 1}, "mean_difference": -0.0233, "mean_absolute_difference_as_percent_of_the_mean_size": null, "mean_absolute_difference_in_changes_between_members_as_percent_of_their_mean_size": 12.5}, "PBEsol against r²SCAN": {"on_each_member's_sign": {"agree": 2, "disagree": 0, "too_close_to_tell": 1}, "on_each_pair's_order": {"agree": 2, "disagree": 0, "too_close_to_tell": 1}, "mean_difference": -0.0133, "mean_absolute_difference_as_percent_of_the_mean_size": null, "mean_absolute_difference_in_changes_between_members_as_percent_of_their_mean_size": 12.5}}}]}